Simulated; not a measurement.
{"formula": "Mg2CrO2(BO3)", "space_group": "Pbam", "property": "orbital make-up of the electronic states", "method": {"name": "r²SCAN+U (U = 1 eV on Cr), with Löwdin's projections of the states", "program": "our DFT code", "known_error": "In our tests on eleven compounds of Cr to Ni, VASP's U, which acts on other orbitals than our DFT code's, gave the d states 1 to 9 points more of the valence edge, in one made the lowest empty state another band's, and moved the d states' centre up by up to 0.4 eV and the anion's p down by up to 0.6 in the five where those were compared, while another choice of orbitals often changes a share by 10 to 60% of itself."}, "notes": ["Our DFT code projects the states on free atoms' orbitals, made orthogonal by Löwdin's method, and our own script averages over energy, so counts and shares are approximate.", "A shell's centre is the mean energy of the middle 80% of its filled states, over all its element's atoms, and its marks are the means around their 10% and 90% points. Its count includes its share of the bonds, so a formally empty shell has one too.", "What a shell has below the lowest energy that is counted, as in the 2s bands of N, O and F, is left out, so its count can be short.", "Energies are from the valence-band top, and states are counted down to −12 eV. A shell may have gaps between its marks, so its centre is a mean and needn't be a level. Weight in a distant band can pull a mark far out, and the centre too.", "The U lowers the filled states of the shell that it acts on and raises the empty ones, so these figures depend on its size.", "The shares of the highest filled and the lowest empty state are means over any states that are degenerate with them. Those within 0.3 eV can differ, since a flatter band nearby can outweigh that state.", "The rest of the states lies in shells that aren't named, such as most elements' outer s, or in no orbital, as between the atoms. Most metals' empty p shells aren't projected on, so their neighbours' counts and shares take in part of that weight.", "The remaining notes are on the crystal's structure and ground state.", "In our tests on oxides, the gap in r²SCAN with a U missed measured ones by 0.5 eV on average, and was about as often too wide as too narrow.", "r²SCAN+U can choose the wrong magnetic order, or give one to a crystal that really has none."], "structure": {"cell": {"a": 9.244, "b": 12.16, "c": 2.989}, "sites": [["Mg", "2a", 0, 0, 0], ["Mg", "2d", 0, 0.5, 0.5], ["Mg", "4g", -0.0001, 0.2809, 0], ["Cr", "4h", 0.2407, 0.887, 0.5], ["B", "4h", 0.2299, 0.1401, 0.5], ["O", "4g", 0.1086, 0.8573, 0], ["O", "4g", 0.1194, 0.4237, 0], ["O", "4h", 0.1224, 0.6418, 0.5], ["O", "4h", 0.1517, 0.0423, 0.5], ["O", "4h", 0.1537, 0.2383, 0.5]], "relaxed_in": "r²SCAN+U (U = 1 eV on Cr)", "starting_structure": "a guess, made by putting other elements into another crystal's structure, and relaxing or resizing it with learned potentials"}, "values": {"filled_shells": {"Cr 3d": {"electrons_per_atom": 4.1, "centre_eV": -1.94, "lower_mark_eV": -5.0, "upper_mark_eV": -0.2}, "B 2p": {"electrons_per_atom": 1.0, "centre_eV": -5.62, "lower_mark_eV": -6.6, "upper_mark_eV": -3.5}, "O 2p": {"electrons_per_atom": 5.2, "centre_eV": -3.49, "lower_mark_eV": -6.6, "upper_mark_eV": -1.6}}, "shares_within_0.3_eV_of_the_valence_band_top_percent": {"Cr 3d": 62, "O 2p": 34, "the rest": 4}, "shares_within_0.3_eV_of_the_conduction_band_bottom_percent": {"Cr 3d": 76, "O 2p": 16, "B 2p": 1, "the rest": 8}, "shares_of_the_highest_filled_state_percent": {"Cr 3d": 60, "O 2p": 36, "the rest": 3}, "shares_of_the_lowest_empty_state_percent": {"Cr 3d": 78, "O 2p": 12, "B 2p": 1, "the rest": 9}}, "ground_state": {"method": "r²SCAN+U", "program": "our DFT code", "energy_above_hull_meV_per_atom": 0, "magnetic_order": "antiferromagnetic"}, "run_times": {"this_property": ["Our DFT code, r²SCAN+U single point with density of states (72 atoms, 45 k-points, 300-point k-mesh for the density of states, spin-polarised): 6.6 min on 16 vCPUs (AMD EPYC)."]}}